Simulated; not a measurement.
{"formula": "Ca2Ge(PO4)2·2H2O", "space_group": "P-1", "property": "effective masses", "method": {"name": "r²SCAN without spin–orbit coupling or phonons, as the bare bands' conductivity masses, averaged over each edge's carriers at 300 K", "program": "The DFT code and BoltzTraP2 26.3.1", "known_error": "In our tests against HSE06 with spin–orbit coupling, r²SCAN's mean masses were 8% off for the electrons of 12 semiconductors and 13% off for the holes of nine, which were mostly too light."}, "notes": ["A carrier's mass is the harmonic mean over directions.", "The distance to the next band is the least at one k-point, among the states within 0.1 eV of the edge.", "Values are capped at 50 mₑ. A heavier mass is only rough, and the interpolation's noise can make it far too light.", "Coordinates of k are in the reciprocal axes of the conventional cell.", "The remaining notes are on the crystal's structure and ground state.", "The gap in r²SCAN is typically 20 to 30% too narrow, by our tests."], "values": {"electron_mass_mₑ": 1.9, "electron_masses_by_direction_mₑ": {"at 4° from a": 1.0, "at 12° from [111]": 2.2, "at 8° from [01−1]": 7.2}, "electron_density_of_states_mass_mₑ": 2.4, "effective_density_of_conduction_states_at_300_K_per_cm3": 9.4e+19, "conduction_bottom_at": "zone-boundary point k = (0, 0, 0.5)", "distance_to_the_next_conduction_band_eV": 0.57, "hole_mass_mₑ": 2.2, "hole_masses_by_direction_mₑ": {"at 7° from a": 0.9, "at 8° from the normal to the ac plane": 4.7, "at 3° from the normal to the ab plane": "over 50"}, "hole_density_of_states_mass_mₑ": 4.5, "effective_density_of_valence_states_at_300_K_per_cm3": 2.4e+20, "valence_top_at": "zone-boundary point k = (0.5, 0, 0)", "distance_to_the_next_valence_band_eV": 1.19}, "structure": {"cell": {"a": 5.585, "b": 5.939, "c": 6.584, "alpha": 91.21, "beta": 101.38, "gamma": 109.17}, "sites": [["Ca", "2i", 0.3404, 0.6098, 0.232], ["Ge", "1a", 0, 0, 0], ["H", "2i", 0.0755, 0.2911, 0.6409], ["H", "2i", 0.1913, 0.9203, 0.4518], ["P", "2i", 0.3513, 0.7418, 0.7679], ["O", "2i", 0.0719, 0.8332, 0.3197], ["O", "2i", 0.1181, 0.676, 0.8779], ["O", "2i", 0.3077, 0.5422, 0.5952], ["O", "2i", 0.3938, 0.9854, 0.6845], ["O", "2i", 0.4085, 0.2643, 0.0673]], "relaxed_in": "r²SCAN", "starting_structure": "a calculated one from the Open Quantum Materials Database"}, "ground_state": {"method": "r²SCAN", "program": "dft", "energy_above_hull_meV_per_atom": 75, "magnetic_order": "none"}, "notes_on_the_results": {"notes": ["Holes, whose edge lies at the zone-boundary point k = (0.5, 0, 0): 0.90 mₑ at 7° from a, 4.68 at 8° from the normal to the ac plane and 54 at 3° from the normal to the ab plane, with a harmonic mean of 2.24. Their density-of-states mass, with all bands and valleys, is 4.54 mₑ. At the edge's own wavevector, the next band lies 1.63 eV lower. Among the states within 0.1 eV of the edge, that vertical distance falls to about 1.19 eV."]}, "run_times": {"this_property": ["r²SCAN single point with band energies, 5 runs (19 atoms, 48 k-points): from 7 s (bands at 141 k-points) to 15 s (bands at 320 k-points) on 16 vCPUs (Intel Xeon), summing to 65 s.", "BoltzTraP2, band interpolation and Boltzmann transport (19 atoms, 2 bands, 665 irreducible k-points): 8 s on 4 vCPUs (AMD EPYC).", "Together these used 18 vCPU-minutes."]}}